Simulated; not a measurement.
{"formula": "ZrTi3V8", "space_group": "Cm", "property": "Bader charges", "method": {"name": "r²SCAN, with Bader's analysis of the density", "program": "our DFT code", "known_error": "In our tests on over 100 crystals, our DFT code's and VASP's mean charges of an element differed by 0.01 e in the median, and by about 0.3 e at most, in perchlorates, where our DFT code's match a calculation with all the electrons."}, "notes": ["Sites are numbered by element in the order of the structure's list, and are given only where an element's atoms differ by 0.05 e or more.", "A Bader charge is not an oxidation state: in a salt it's usually smaller, and in an alloy it also counts how the atoms share the space.", "Our own script averages the atoms' charges, and gives any maximum of the density on a bond between two like atoms of a non-metal or metalloid to those atoms.", "Electrons between the atoms, as in an electride, count as an atom's unless the density has a maximum there.", "The remaining notes are on the crystal's structure and ground state.", "r²SCAN can give a metal moments that are too large, or that the real one lacks, and can choose the wrong order."], "values": {"mean_charges_e": {"Zr": 1.02, "Ti": 1.07, "V": -0.53}, "charges_of_unlike_sites_e": {"V1": -0.55, "V2": -0.58, "V3": -0.53, "V4": -0.45, "V5": -0.57, "V6": -0.49}, "mean_basin_volumes_Å3": {"Zr": 16.0, "Ti": 12.3, "V": 16.7}}, "structure": {"cell": {"a": 8.947, "b": 5.142, "c": 8.106, "beta": 91.66}, "sites": [["Zr", "2a", 0, 0, 0], ["Ti", "2a", 0.0005, 0, 0.3833], ["Ti", "2a", 0.3329, 0, 0.5025], ["Ti", "2a", 0.3344, 0, 0.8721], ["V", "2a", 0.4934, 0, 0.1926], ["V", "2a", 0.6578, 0, 0.4398], ["V", "2a", 0.6608, 0, 0.938], ["V", "2a", 0.8414, 0, 0.6816], ["V", "4b", 0.0936, 0.2345, 0.6831], ["V", "4b", 0.257, 0.2506, 0.195]], "relaxed_in": "r²SCAN", "starting_structure": "a calculated one from the Alexandria database"}, "ground_state": {"method": "r²SCAN", "program": "our DFT code", "energy_above_hull_meV_per_atom": 91, "magnetic_order": "antiferromagnetic"}, "notes_on_the_results": {"notes": ["The remaining notes are on the crystal's structure and ground state.", "The crystal's relaxation began in space group P3m1 with 12 atoms in the primitive cell, and didn't keep that symmetry."]}, "run_times": {"this_property": ["Our DFT code, r²SCAN single point with Bader charges (24 atoms, 288 k-points, spin-polarised): 6.4 min on 16 vCPUs (AMD EPYC)."]}}